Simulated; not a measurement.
{"formula": "La2YbH8", "space_group": "Immm", "property": "electric field gradients and quadrupole couplings", "method": {"name": "r²SCAN", "program": "dft", "known_error": "In our tests on 74 crystals, none a known magnet or with a U, 83 quadrupole couplings lay typically 10% from the measured ones, but small ones can be far off, and in four salts with nearly degenerate d orbitals Fe's Mössbauer splittings were mostly 1.6 to 3 times too large."}, "notes": ["The gradients are for atoms at rest. Vzz is the tensor's principal value of largest size. A coupling is the size of eQVzz/h, for the isotope's tabulated quadrupole moment Q (Stone, IAEA, INDC(NDS)-0833, 2021). A site's number counts its element's sites in the structure's order.", "Spin–orbit coupling is left out, which can move the gradients at and beside Yb. In our tests it moved some heavy elements' by next to nothing, and Bi's in Bi₂Se₃ by over half.", "The gradients are those of the magnetic state, whose order, uneven filling of the orbitals or slight distortion can give a site a gradient or an asymmetry that the structure's symmetry forbids. Where it makes a site's atoms differ, the largest is given. An NQR line leaves out the hyperfine field of that order, which would split it.", "Our tests had no ²H.", "The remaining notes are on the crystal's structure and ground state.", "r²SCAN binds trivalent Yb too weakly, by about 0.6 eV for each Yb atom beyond its usual error, and divalent YbCl₂ by 0.4, in our tests against measurement."], "caution": "Some of these results are doubtful; see the notes after them.", "structure": {"cell": {"a": 3.975, "b": 5.31, "c": 11.826}, "sites": [["La", "4i", 0, 0, 0.3262], ["Yb", "2a", 0, 0, 0], ["H", "4h", 0, 0.2455, 0.5], ["H", "4j", 0.5, 0, 0.1869], ["H", "8l", 0, 0.2598, 0.147]], "relaxed_in": "r²SCAN", "starting_structure": "a guess, made by putting other elements into another crystal's structure, and relaxing or resizing it with learned potentials"}, "values": {"sites": {"La": {"Vzz_1e21_V_per_m2": -5.18, "asymmetry": 0.36, "Vzz_axis": "along a", "isotope": "139La", "quadrupole_coupling_size_MHz": 25.8, "highest_NQR_line_MHz": 5.46}, "Yb": {"Vzz_1e21_V_per_m2": null}, "H1": {"Vzz_1e21_V_per_m2": 0.09, "asymmetry": 0.21, "isotope": "2H", "quadrupole_coupling_size_MHz": 0.0065, "highest_NQR_line_MHz": 0.0052}, "H2": {"Vzz_1e21_V_per_m2": -0.08, "asymmetry": 0.94, "isotope": "2H", "quadrupole_coupling_size_MHz": 0.0055, "highest_NQR_line_MHz": 0.0054}, "H3": {"Vzz_1e21_V_per_m2": -0.18, "asymmetry": 0.33, "isotope": "2H", "quadrupole_coupling_size_MHz": 0.012, "highest_NQR_line_MHz": 0.01}}}, "ground_state": {"method": "r²SCAN", "program": "dft", "energy_above_hull_meV_per_atom": 0, "magnetic_order": "ferromagnetic", "kind_of_order_is_decided_in_this_method": false}, "notes_on_the_results": {"notes": ["In 10²¹ V/m², Vzz comes out as +6.56 (asymmetry 0.48) at Yb. That isn't given as a value, since the f shell may be partly filled, and this calculation can't be relied on for which of its orbitals are filled.", "At H1, H2 and H3, a coarser mesh of k-points may change the gradient by up to a quarter, or by 0.04 × 10²¹ V/m² where it is small.", "Where the asymmetry is near 1, Vzz's sign and axis say little.", "The remaining notes are on the crystal's structure and ground state.", "The magnetic order is undecided, since the lowest states are too close to rank with confidence. DFT often gives a metal weak moments that the real one lacks, so this one's may not be real.", "r²SCAN puts ytterbium's filled 4f states too high, which often closes a gap, and then makes its magnetic order unreliable. In that functional the crystal's electrons nearly fill whole bands, so the real one may well be a semiconductor.", "Spin–orbit coupling takes the ground state's density of states at the Fermi level from 0.35 to 0.63 per eV per atom. So large a change may come from a sharp peak, and is then unreliable.", "Its moment on Yb probably comes from its 4f states lying too high, since divalent Yb has none."]}, "run_times": {"this_property": ["r²SCAN single point with electric field gradients, 2 runs (11 atoms, spin-polarised): 33 s (960 k-points) and 50 s (1,536 k-points) on 16 vCPUs (AMD EPYC)."]}}